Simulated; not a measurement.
{"title": "On fluorinated bixbyite In₂O₃(111), with 3.4 F per nm², one In atom takes 3 OCH₃ in exchange for the surface's halide", "sort": "ligand exchange", "process": "A model of a step in thermal atomic layer etching. Materials and reagents are varied systematically, so this pair needn't be a known or workable etch.", "surface": "fluorinated bixbyite In₂O₃(111), with 3.4 F per nm². The reacting atom is one of the top In atoms, chosen for its bonds to F. It starts with 3 O and 3 F as neighbours, of which no F is terminal.", "notation": "Each energy is that of its equation's right side less the left, so it's negative where energy is released. What isn't in square brackets is a gas.", "series": [{"series": "On fluorides and fluorinated surfaces, a metal atom takes 3 OCH₃ in exchange for the surface's halide", "what_changes": "the surface", "here": "fluorinated bixbyite In₂O₃(111), with 3.4 F per nm²"}, {"series": "On fluorinated bixbyite In₂O₃(111), with 3.4 F per nm², one In atom takes 3 of an anionic ligand in exchange for the surface's halide", "what_changes": "the ligand", "here": "OCH₃"}, {"series": "On fluorinated bixbyite In₂O₃(111), with 3.4 F per nm², one In atom takes one OCH₃ after another", "what_changes": "their number", "here": 3}, {"series": "On fluorides and fluorinated surfaces, a metal atom takes as many OCH₃ as its valence", "what_changes": "the surface", "here": "fluorinated bixbyite In₂O₃(111), with 3.4 F per nm²"}], "method": {"slab": "The slab was cut from the bulk crystal, with 3 trilayers, of which the lowest is held. Some of the top layer's O were each exchanged for two F, at places that were sought with the learned potential PET-MAD and ranked in r²SCAN+rVV10. Its back has the same ending, which is held too. For this record DFT relaxed all but the 43 held atoms of the slab's 126 (In₄₈O₆₆F₁₂), in a periodic cell of 14.32 by 14.32 Å at 120° (1.78 nm²) that is 27.5 Å high.", "dft": "Plane-wave PAW DFT in our DFT code, with a cutoff of 570 eV (around which the plane waves fade out), a 2×2 mesh of k-points shifted from Γ by 0.5 and 0.5 of a step, Gaussian smearing of 0.02 eV and a dipole correction. Each gas is one molecule in a box, at the same cutoff. Structures were converged on r²SCAN+rVV10's own forces, to 0.03 eV/Å unless a doubt says otherwise, by our optimiser, in which a learned potential only chooses the next point. Each energy is then a single point with a search for lower electronic states, magnetic ones included. The values in HSE06-D3(BJ), rev-vdW-DF2, RPBE and ωB97M-V are such single points on r²SCAN+rVV10's structures, and not those methods' own minima or saddles. RPBE has no dispersion term, so can put a state that dispersion binds, as it does a large adsorbed molecule, far too high.", "search": "Each changed surface was searched with the potential PET-MAD-S 1.6, learned from r²SCAN without spin, with D3(BJ) added, in 432 to 576 relaxations from random starts, short hot dynamics, ligands placed anew and hops of anions. Only forms in which every ligand is whole and bonded to the reacting atom, and no other metal atom has moved by over 1.6 Å, were counted. Those counts include a deeper search, from new starts and with more moves of anions, for the surface with 2 OCH₃ on its In atom and 2 F fewer, the surface with 3 OCH₃ on its In atom and 3 F fewer and the surface without its In atom and 3 F. The vacancy was also searched without the limit on moves, which gained 0.1 eV at most. Molecules' shapes and spins were searched with the learned potential OrbMol-v2. DFT relaxed the lowest one or few of each, and its own lowest is given. A lower form may exist."}, "known_errors": ["This sort missed our check against the temperatures at which chlorosilanes and TiCl₄ begin to etch fluoride powders, which tests only an order. Over 17 cases, the energy of an atom's whole removal from one flat face in r²SCAN+rVV10 put 28 of 38 like pairs (74%) in the measured order, where the mark was 75% and chance gives 50%. Those cases rest on seven slabs, and no other ligand or sort of surface was tested.", "A search with twice the effort and another seed led DFT to a form of one of the changed surfaces over 0.1 eV lower in 11 of 46 repeated cases (by up to 1.33 eV). Those repeats were made without any deeper search. On halides, slabs with 1.5 to 2.1 times the atoms changed 12 cases' energies by 0.076 eV on average (2.1% of their mean size), and by at most 0.22. VASP, on the same structures and where it found the same total moments, changed 26 cases' energies by 0.035 eV on average (1.3% of their mean size), and by at most 0.18. A finer k-mesh changed 24 cases' energies by 0.007 eV on average (0.2% of their mean size), and by at most 0.08.", "With two or more ligands on the atom, one search alone can miss a far lower form. ", "Molecules and crystals passed our check of the changes between like cases, against measured or tabulated enthalpies, which include the vibrations that these energies lack. r²SCAN+rVV10's mean errors, with their shares of the enthalpies' mean size, were 0.17 eV (5%) for 19 sublimations of halides, 0.10 eV (9%) for 13 gaseous dimers and adducts, 0.31 eV (33%) for 9 gas reactions that each exchange two to four F for Cl (half of it from InF₃ alone) and 0.33 eV (35%) for 4 reactions that form gaseous acetylacetonates. In the first two groups its values mostly lie above the enthalpies. On r²SCAN+rVV10's structures the four shares were 4, 8, 50 and 52% in HSE06-D3(BJ); 11, 10, 39 and 46% in rev-vdW-DF2; 43, 42, 41 and 53% in RPBE; 4, 5, 35 and 24% in ωB97M-V.", "Energies are electronic ones, extrapolated to no smearing, with no zero-point, thermal or entropy terms and no spin–orbit coupling. They hold for this slab and coverage, and the slab's size wasn't varied for this case.", "These are differences between minima. No barrier was calculated, nor any decomposition of the ligands, and each gas is the one written molecule, though some would condense or form larger ones."], "values": [{"quantity": "energy to take up the last ligand from its acid", "definition": "[the surface with 2 OCH₃ on its In atom and 2 F fewer] + CH₃OH → [the surface with 3 OCH₃ on its In atom and 3 F fewer] + HF", "eV": {"r²SCAN+rVV10": 0.19, "HSE06-D3(BJ)": 0.12, "rev-vdW-DF2": 0.13, "RPBE": 0.48, "ωB97M-V": 0.15}, "agreement": "The 4 methods with dispersion agree on the sign, and span 0.07 eV, or 37% of r²SCAN+rVV10's value. RPBE, without dispersion, has the same sign as r²SCAN+rVV10."}, {"quantity": "energy for the atom to leave with its ligands", "definition": "[the surface with 3 OCH₃ on its In atom and 3 F fewer] → [the surface without its In atom and 3 F] + In(OCH₃)₃", "eV": {"r²SCAN+rVV10": 7.33, "HSE06-D3(BJ)": 6.98, "rev-vdW-DF2": 6.28, "RPBE": 3.91, "ωB97M-V": 7.48}, "agreement": "The 4 methods with dispersion agree on the sign, and span 1.20 eV, or 16% of r²SCAN+rVV10's value. RPBE, without dispersion, has the same sign as r²SCAN+rVV10."}, {"quantity": "energy for the atom to leave as its plain halide", "definition": "[the starting surface] → [the surface without its In atom and 3 F] + InF₃", "eV": {"r²SCAN+rVV10": 6.65, "HSE06-D3(BJ)": 6.17, "rev-vdW-DF2": 5.54, "RPBE": 3.88, "ωB97M-V": 6.68}, "agreement": "The 4 methods with dispersion agree on the sign, and span 1.14 eV, or 17% of r²SCAN+rVV10's value. RPBE, without dispersion, has the same sign as r²SCAN+rVV10."}, {"quantity": "energy of the whole removal from this site", "definition": "[the starting surface] + 3 CH₃OH → [the surface without its In atom and 3 F] + In(OCH₃)₃ + 3 HF", "eV": {"r²SCAN+rVV10": 7.71, "HSE06-D3(BJ)": 7.17, "rev-vdW-DF2": 6.47, "RPBE": 5.04, "ωB97M-V": 7.76}, "agreement": "The 4 methods with dispersion agree on the sign, and span 1.29 eV, or 17% of r²SCAN+rVV10's value. RPBE, without dispersion, has the same sign as r²SCAN+rVV10."}, {"quantity": "dimerisation energy of the product", "definition": "2 In(OCH₃)₃ → (In(OCH₃)₃)₂", "eV": {"r²SCAN+rVV10": -2.41, "HSE06-D3(BJ)": -2.26, "rev-vdW-DF2": -1.99, "RPBE": -1.35, "ωB97M-V": -2.43}, "agreement": "The 4 methods with dispersion agree on the sign, and span 0.44 eV, or 18% of r²SCAN+rVV10's value. RPBE, without dispersion, has the same sign as r²SCAN+rVV10."}, {"quantity": "energy to take up the last ligand from another reagent", "definition": "[the surface with 2 OCH₃ on its In atom and 2 F fewer] + Si(CH₃)₃(OCH₃) → [the surface with 3 OCH₃ on its In atom and 3 F fewer] + SiF(CH₃)₃", "eV": {"r²SCAN+rVV10": -0.36, "HSE06-D3(BJ)": -0.38, "rev-vdW-DF2": -0.37, "RPBE": -0.14, "ωB97M-V": -0.37}, "agreement": "The 4 methods with dispersion agree on the sign, and span 0.02 eV, or 6% of r²SCAN+rVV10's value. RPBE, without dispersion, has the same sign as r²SCAN+rVV10."}, {"quantity": "energy of the whole removal from this site by that reagent", "definition": "[the starting surface] + 3 Si(CH₃)₃(OCH₃) → [the surface without its In atom and 3 F] + In(OCH₃)₃ + 3 SiF(CH₃)₃", "eV": {"r²SCAN+rVV10": 6.08, "HSE06-D3(BJ)": 5.65, "rev-vdW-DF2": 4.96, "RPBE": 3.19, "ωB97M-V": 6.21}, "agreement": "The 4 methods with dispersion agree on the sign, and span 1.25 eV, or 21% of r²SCAN+rVV10's value. RPBE, without dispersion, has the same sign as r²SCAN+rVV10."}], "states": {"about": "All of these are r²SCAN+rVV10's, unless a key names another method. An atom's number is its place in the cell, and a bonded neighbour is any atom within about 1.3 times the sum of the covalent radii. A slab's gap and edges are those of the whole thin slab at its k-points, surface states and underside included, so they aren't the material's own. Those points omit Γ, so they can overstate even the slab's gap, and serve only to compare states. Where a molecule has no bound empty level, its LUMO is a state of its box. The dipole is the whole cell's, and is positive where its positive end is on top. Numbers differ from state to state. Positions are those of the reacting atom, its ligands and their bonded neighbours, or of the atoms around a vacancy, with the vacuum along +z.", "each": [{"state": "the starting surface", "formula": "In₄₈O₆₆F₁₂", "bonded_neighbours_Å": {"In102": "O85 2.11, O86 2.11, O84 2.11, F122 2.22, F123 2.22, F121 2.22"}, "bonds_that_tie_it_to_the_surface_Å": {"In102": [2.11, 2.11, 2.11, 2.22, 2.22, 2.22]}, "bader_charges_e": {"In102": 2.03}, "gap_eV": {"r²SCAN+rVV10": 1.99, "HSE06-D3(BJ)": 2.96}, "band_edges_from_the_vacuum_eV": {"r²SCAN+rVV10": {"highest_filled": -7.25, "lowest_empty": -5.26}, "HSE06-D3(BJ)": {"highest_filled": -7.94, "lowest_empty": -4.98}}, "dipole_e_Å": 0.04, "positions_Å": "O84 15.99 0.97 12.30; O85 14.33 -1.93 12.30; O86 12.65 0.96 12.30; In102 14.32 0.00 13.16; F121 14.38 1.89 14.32; F122 12.66 -0.89 14.32; F123 15.92 -0.99 14.32"}, {"state": "the surface with 2 OCH₃ on its In atom and 2 F fewer", "formula": "In₄₈C₂H₆O₆₈F₁₀", "other_starts_relaxed_by_dft_lie_higher_by_eV": [0.0, 0.46, 0.46], "bonded_neighbours_Å": {"In102": "O84 2.12, O85 2.12, O86 2.12, O125 2.27, O130 2.27, F121 2.23"}, "bonds_that_tie_it_to_the_surface_Å": {"In102": [2.12, 2.12, 2.12, 2.23]}, "ligands'_bonds_to_metal_atoms_Å": ["OCH₃: O125–In100 2.41, O125–In102 2.27, O125–In109 2.30", "OCH₃: O130–In99 2.42, O130–In102 2.27, O130–In110 2.29"], "rise_from_its_starting_place_Å": 0.05, "bader_charges_e": {"In102": 1.98, "O125": -1.21, "O130": -1.21, "sum over the ligands": -1.31}, "gap_eV": {"r²SCAN+rVV10": 2.0, "HSE06-D3(BJ)": 2.97}, "dipole_e_Å": 0.58}, {"state": "the surface with 3 OCH₃ on its In atom and 3 F fewer", "formula": "In₄₈C₃H₉O₆₉F₉", "other_starts_relaxed_by_dft_lie_higher_by_eV": [0.0], "bonded_neighbours_Å": {"In102": "O86 2.13, O85 2.13, O84 2.13, O124 2.28, O129 2.28, O134 2.28"}, "bonds_that_tie_it_to_the_surface_Å": {"In102": [2.13, 2.13, 2.13]}, "ligands'_bonds_to_metal_atoms_Å": ["OCH₃: O124–In99 2.42, O124–In102 2.28, O124–In110 2.30", "OCH₃: O129–In101 2.42, O129–In102 2.28, O129–In111 2.29", "OCH₃: O134–In100 2.42, O134–In102 2.28, O134–In109 2.29"], "rise_from_its_starting_place_Å": 0.09, "bader_charges_e": {"In102": 1.96, "O124": -1.21, "O129": -1.21, "O134": -1.21, "sum over the ligands": -1.99}, "gap_eV": {"r²SCAN+rVV10": 2.01, "HSE06-D3(BJ)": 2.97}, "band_edges_from_the_vacuum_eV": {"r²SCAN+rVV10": {"highest_filled": -6.47, "lowest_empty": -4.47}, "HSE06-D3(BJ)": {"highest_filled": -7.14, "lowest_empty": -4.17}}, "dipole_e_Å": 0.82, "positions_Å": "O84 15.96 0.97 12.30; O85 14.34 -1.90 12.30; O86 12.66 0.93 12.30; In99 17.80 -0.07 13.09; In100 12.64 3.05 13.09; In101 12.52 -2.98 13.09; In102 14.32 0.00 13.25; In109 16.21 2.92 13.44; In110 15.91 -3.09 13.44; In111 10.85 0.17 13.44; O124 16.01 -1.02 14.41; C125 16.30 -0.89 15.81; H126 15.41 -1.09 16.42; H127 17.08 -1.59 16.09; H128 16.65 0.13 16.03; O129 12.60 -0.95 14.41; C130 12.57 -1.27 15.81; H131 12.84 -0.40 16.42; H132 13.26 -2.09 16.02; H133 11.56 -1.59 16.09; O134 14.36 1.97 14.41; C135 14.10 2.16 15.81; H136 14.72 1.49 16.42; H137 14.33 3.19 16.09; H138 13.05 1.96 16.03"}, {"state": "CH₃OH", "formula": "CH₄O", "bonded_neighbours_Å": {"H1": "O2 0.96"}, "bader_charges_e": {"H1": 0.56, "O2": -1.11}}, {"state": "HF", "formula": "HF", "bonded_neighbours_Å": {"H1": "F2 0.92"}, "bader_charges_e": {"H1": 0.72, "F2": -0.72}}, {"state": "the surface without its In atom and 3 F", "formula": "In₄₇O₆₆F₉", "other_starts_relaxed_by_dft_lie_higher_by_eV": [0.38, 0.4, 0.47], "bonded_neighbours_Å": {"O86": "In110 2.06, In61 2.08, In100 2.13", "O85": "In109 2.06, In59 2.08, In101 2.13", "O84": "In108 2.06, In60 2.08, In99 2.13", "F120": "In110 2.12, In101 2.21", "F121": "In109 2.12, In99 2.21", "In110": "O86 2.06, O92 2.15, O89 2.15, O117 2.16, F120 2.12", "In109": "O85 2.06, O91 2.15, O88 2.15, O119 2.16, F121 2.12", "In108": "O84 2.06, O90 2.15, O87 2.15, O118 2.16, F122 2.12"}, "gap_eV": {"r²SCAN+rVV10": 1.71, "HSE06-D3(BJ)": 2.71}, "dipole_e_Å": 0.43, "positions_Å": "O84 16.06 0.93 12.23; O85 14.26 -1.97 12.23; O86 12.65 1.04 12.23; In108 16.14 2.71 13.27; In109 15.75 -2.93 13.27; In110 11.07 0.22 13.27; F120 12.13 -1.15 14.48; F121 16.41 -1.32 14.48"}, {"state": "In(OCH₃)₃", "formula": "InC₃H₉O₃", "bonded_neighbours_Å": {"In1": "O12 1.98, O2 1.98, O7 1.98"}, "bader_charges_e": {"In1": 1.79, "O2": -1.14, "O7": -1.14, "O12": -1.14}, "homo_lumo_gap_eV": {"r²SCAN+rVV10": 3.81, "HSE06-D3(BJ)": 4.96}, "positions_Å": "In1 9.61 7.96 10.24; O2 7.67 8.17 10.59; C3 7.21 8.41 11.91; H4 6.13 8.53 11.87; H5 7.44 7.57 12.59; H6 7.64 9.32 12.35; O7 10.26 7.64 8.39; C8 9.35 7.53 7.32; H9 9.93 7.42 6.40; H10 8.69 6.66 7.41; H11 8.71 8.42 7.21; O12 10.92 8.14 11.71; C13 12.30 7.93 11.46; H14 12.86 8.36 12.30; H15 12.55 6.87 11.40; H16 12.65 8.41 10.54"}, {"state": "InF₃", "formula": "InF₃", "bonded_neighbours_Å": {"In1": "F4 1.92, F3 1.92, F2 1.92"}, "bader_charges_e": {"In1": 2.05, "F4": -0.68}}, {"state": "(In(OCH₃)₃)₂", "formula": "In₂C₆H₁₈O₆", "other_starts_relaxed_by_dft_lie_higher_by_eV": [0.07], "bonded_neighbours_Å": {"In1": "O2 1.98, O7 1.99, O28 2.12, O12 2.14", "In17": "O23 1.98, O18 1.99, O12 2.12, O28 2.14"}, "bader_charges_e": {"In1": 1.89, "In17": 1.89, "O28": -1.21}}, {"state": "Si(CH₃)₃(OCH₃)", "formula": "SiC₄H₁₂O", "bonded_neighbours_Å": {"Si1": "O14 1.65, C6 1.86, C10 1.87, C2 1.87"}, "bader_charges_e": {"Si1": 3.05, "C10": -0.73, "O14": -1.42}}, {"state": "SiF(CH₃)₃", "formula": "SiC₃H₉F", "bonded_neighbours_Å": {"Si1": "F2 1.61, C11 1.86, C3 1.86, C7 1.86"}, "bader_charges_e": {"Si1": 3.06, "F2": -0.88, "C11": -0.75}}]}, "run_times": ["r²SCAN+rVV10 relaxation in our DFT code, with the learned potential PET-MAD choosing the steps, 15 runs (122 to 138 atoms): 87 to 555 s each on 16 vCPUs (AMD EPYC, Intel Xeon).", "r²SCAN+rVV10 single point in our DFT code, with a search for lower electronic states, 15 runs (122 to 138 atoms): 194 to 925 s each on 16 vCPUs (AMD EPYC, AMD EPYC 9R45, Intel Xeon).", "search for low forms with the learned potential PET-MAD and D3(BJ), 9 runs (122 to 138 atoms): 807 to 4,485 s each on 16 vCPUs (AMD EPYC, Intel Xeon).", "search for low forms with the learned potential PET-MAD and D3(BJ) (126 atoms): 1,986 s on 32 vCPUs (AMD EPYC).", "rev-vdW-DF2 single point in our DFT code, with a search for lower electronic states, 5 runs (122 to 138 atoms): 163 to 268 s each on 16 vCPUs (AMD EPYC, Intel Xeon).", "RPBE single point in our DFT code, with a search for lower electronic states, 5 runs (122 to 138 atoms): 143 to 335 s each on 16 vCPUs (AMD EPYC, Intel Xeon).", "HSE06-D3(BJ) single point in our DFT code, with a search for lower electronic states, 2 runs (122 to 126 atoms): 30 to 31 s each on one H200.", "ωB97M-V single point in our DFT code, with a search for lower electronic states, 2 runs (122 to 126 atoms): 99 to 112 s each on one H200.", "HSE06-D3(BJ) single point in our DFT code, with a search for lower electronic states, 3 runs (122 to 138 atoms): 34 to 46 s each on one H100.", "ωB97M-V single point in our DFT code, with a search for lower electronic states, 3 runs (122 to 138 atoms): 114 to 125 s each on one H100.", "search for a molecule's low forms with the learned potential OrbMol-v2, 7 runs (2 to 31 atoms): 9 to 159 s each on 8 vCPUs (AMD EPYC, Intel Xeon).", "r²SCAN+rVV10 relaxation of a molecule in our DFT code, with the learned potential OrbMol-v2 choosing the steps, 8 runs (2 to 32 atoms): 12 to 82 s each on 16 vCPUs (AMD EPYC, Intel Xeon).", "r²SCAN+rVV10 single point of a molecule in our DFT code, with a search for lower electronic states, 5 runs (2 to 18 atoms): 32 to 57 s each on 8 vCPUs (AMD EPYC).", "rev-vdW-DF2 single point of a molecule in our DFT code, with a search for lower electronic states, 5 runs (2 to 18 atoms): 18 to 36 s each on 8 vCPUs (AMD EPYC).", "RPBE single point of a molecule in our DFT code, with a search for lower electronic states, 5 runs (2 to 18 atoms): 9 to 18 s each on 8 vCPUs (AMD EPYC).", "HSE06-D3(BJ) single point of a molecule in our DFT code, with a search for lower electronic states, 4 runs (2 to 14 atoms): 19 to 38 s each on 8 vCPUs (AMD EPYC).", "ωB97M-V single point of a molecule in our DFT code, with a search for lower electronic states, 3 runs (2 to 6 atoms): 58 to 80 s each on 8 vCPUs (AMD EPYC).", "r²SCAN+rVV10 single point of a molecule in our DFT code, with a search for lower electronic states, 3 runs (16 to 32 atoms): 37 to 62 s each on 16 vCPUs (AMD EPYC).", "rev-vdW-DF2 single point of a molecule in our DFT code, with a search for lower electronic states, 2 runs (16 to 32 atoms): 30 to 31 s each on 16 vCPUs (AMD EPYC).", "RPBE single point of a molecule in our DFT code, with a search for lower electronic states, 2 runs (16 to 32 atoms): 16 to 26 s each on 16 vCPUs (AMD EPYC).", "HSE06-D3(BJ) single point of a molecule in our DFT code, with a search for lower electronic states, 3 runs (16 to 32 atoms): 10 to 13 s each on one H200.", "ωB97M-V single point of a molecule in our DFT code, with a search for lower electronic states, 4 runs (14 to 32 atoms): 17 to 36 s each on one H200.", "a run of our DFT code that needed more memory (14 atoms): 55 s on 8 vCPUs (AMD EPYC)."]}